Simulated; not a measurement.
{"formula": "Co2Ti3P6TeO24", "space_group": "R3", "property": "refractive index and optical absorption", "method": {"name": "r²SCAN+U by independent particles, moved to HSE06's gap, without excitons, local fields, phonons or spin–orbit coupling", "program": "dft", "known_error": "We have no test on magnets, and in our tests on 54 other crystals with direct gaps over 1.2 eV, it missed the refractive index measured below the gap by 3% on average."}, "notes": ["In a magnet one shift for all transitions is crude, and those within an ion's own shell, which colour many such crystals, are missing. If p, d or f levels of Te form a band edge, spin–orbit coupling mixes them, which can brighten a weak or forbidden transition, though not one that parity forbids, and can shrink the spread between polarisations.", "HSE06 can hold up moments and open a false gap in a compound that is really a metal, as many with one d electron or a mixed valence are.", "The onsets share the error of HSE06's gap. In our tests on 44 magnetic insulators of 3d metals, HSE06 missed the measured gap, mostly an edge of absorption, by 0.7 eV on average, and was usually too wide.", "Coordinates of k are in the reciprocal axes of the conventional cell.", "The remaining notes are on the crystal's structure and ground state.", "In our tests on oxides, the gap in r²SCAN with a U missed measured ones by 0.5 eV on average, and was about as often too wide as too narrow.", "r²SCAN+U can choose the wrong magnetic order, or give one to a crystal that really has none."], "caution": "The crystal's structure or ground state is in some doubt; see the notes after the results.", "structure": {"cell": {"a": 8.736, "c": 20.266}, "sites": [["Co", "3a", 0, 0, -0.004], ["Co", "3a", 0, 0, 0.4961], ["Ti", "3a", 0, 0, 0.1301], ["Ti", "3a", 0, 0, 0.3445], ["Ti", "3a", 0, 0, 0.6374], ["P", "9b", -0.0004, 0.704, 0.2381], ["P", "9b", 0.0292, 0.3546, 0.4102], ["Te", "3a", 0, 0, 0.8413], ["O", "9b", -0.0034, 0.1636, 0.4108], ["O", "9b", 0.0006, 0.8105, 0.2982], ["O", "9b", 0.0221, 0.8391, 0.9139], ["O", "9b", 0.098, 0.4204, 0.4797], ["O", "9b", 0.131, 0.6678, 0.8421], ["O", "9b", 0.1563, 0.4665, 0.3565], ["O", "9b", 0.1624, 0.4822, 0.7309], ["O", "9b", 0.1592, 0.6752, 0.2368]], "relaxed_in": "r²SCAN+U (U = 2.3 eV on Co and 1.4 eV on Ti)", "starting_structure": "a calculated one from the Alexandria database"}, "values": {"refractive_index_at_long_wavelengths": 1.92, "electronic_permittivity": 3.72, "refractive_index_at_589_nm": 1.39, "refractive_index_at_589_nm_by_polarisation": {"across c": 1.85, "along c": 0.46}, "birefringence_at_long_wavelengths": 0.257, "birefringence_at_589_nm": 1.394, "abbe_number": null, "onset_of_direct_absorption_at_1_per_μm_eV": 1.72, "onset_above_band_gap_eV": 0.0, "onset_of_direct_absorption_at_10_per_μm_eV": 1.73, "direct_absorption_at_589_nm_per_μm": 12, "efficiency_of_an_ideal_solar_cell_0.5_μm_thick_by_direct_absorption_percent": 16.4}, "ground_state": {"method": "r²SCAN+U", "program": "dft", "energy_above_hull_meV_per_atom": 92, "magnetic_order": "ferrimagnetic", "kind_of_order_is_decided_in_this_method": false}, "notes_on_the_results": {"notes": ["Every transition is moved up by 0.82 eV, which makes the least direct gap 1.72 eV, as in HSE06. That is also its band gap.", "The transition across r²SCAN+U's least direct gap, at the zone-boundary point k = (0, 0, 1.5), is weak: its Kane energy 2|p|²/m is 0.08 eV, as a mean over polarisations (0.00 across c and 0.25 along c). No transition at that point up to 3.0 eV higher has a mean Kane energy of 1 eV. But absorption is strong just above that gap, so the transition across the least direct gap doesn't describe the edge.", "Some polarisation reaches 1 per μm at 1.72 eV, and at 1.93 eV all of them do, a spread of 0.21 eV. By axis, it is first reached at 1.93 eV across c and 1.72 eV along c. In between, the strongest absorption falls back to 0.00 per μm, at 1.86 eV.", "Up to 9 eV, the mean ε₂, smoothed by 0.1 eV, has 6 peaks, of which the lowest in energy and the most prominent are 1.5 at 1.8 eV, 1.5 at 2.0 eV, 2.2 at 4.9 eV and 2.8 at 5.8 eV.", "Light of 589 nm lies above the direct gap, so the index there is the real part of a complex one, which we haven't tested and which can change fast with the wavelength. The mean index doesn't rise from 656 nm to 486, where it is 2.01 and 1.65, so it has no Abbe number.", "The mean indices, the absorption, its onsets and the efficiency are from n and k averaged over the three principal polarisations, whose permittivities are the eigenvalues of the complex tensor. The electronic permittivity is the mean of those eigenvalues in the static limit, and so needn't be the mean index squared. At 589 nm the three polarisations have indices of 0.46, 1.85 and 1.85, and coefficients 4πk/λ of 36, 0.09 and 0.09 per μm. Where the polarisations differ much, a real film or powder can be far from their mean, depending on its grains' size and orientation. For the first polarisation, ε₁ is negative, and a flat face would reflect 63% of the light, so the coefficient says how fast light dies away inside the crystal, and not how much of a beam is absorbed. Strong transitions at lower photon energies push at least one polarisation's ε₁ near or below zero there. Local fields and those transitions' lifetimes would move and weaken that resonance, so the values at this wavelength are only rough.", "Sunlight (AM1.5G) offers 21.9 mA/cm² above the band gap of 1.72 eV, of which a film 500 nm thick on a mirror, with no reflection at its front, absorbs 12.6. With only the radiative loss of a perfect absorber with that gap, a film's efficiency would be 16.4%.", "At photon energies where a polarisation has a negative ε₁ and an ε₂ under 0.05, it reflects light and hardly absorbs it, so its k counts as zero in the absorption, the onsets and the efficiency.", "The remaining notes are on the crystal's structure and ground state.", "The magnetic order is undecided, since the lowest states are too close to rank with confidence."]}, "run_times": {"this_property": ["HSE06 single point with band energies (36 atoms, 16 k-points, bands at 3 k-points, spin-polarised): 2.5 min on 16 vCPUs (AMD EPYC).", "r²SCAN+U single point with independent-particle optics (36 atoms, 98 k-points, 257 bands, k·p interpolation between the k-points, spin-polarised): 2.0 min on 16 vCPUs (AMD EPYC).", "r²SCAN+U single point with independent-particle optics (36 atoms, 98 k-points, 1 k-point for the optics, 70 empty bands, spin-polarised): 2.1 min on 16 vCPUs (AMD EPYC).", "Together these used 1.8 vCPU-hours."]}}